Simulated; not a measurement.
{"formula": "Cr2ZrTaO8", "space_group": "Cmmm", "property": "electric field gradients and quadrupole couplings", "method": {"name": "r²SCAN+U (U = 1 eV on Cr)", "program": "dft", "known_error": "In our tests on 74 crystals, none a known magnet or with a U, 83 quadrupole couplings lay typically 10% from the measured ones, but small ones can be far off, and in four salts with nearly degenerate d orbitals Fe's Mössbauer splittings were mostly 1.6 to 3 times too large."}, "notes": ["The gradients are for atoms at rest. Vzz is the tensor's principal value of largest size. A coupling is the size of eQVzz/h, for the isotope's tabulated quadrupole moment Q (Stone, IAEA, INDC(NDS)-0833, 2021). A site's number counts its element's sites in the structure's order.", "Spin–orbit coupling is left out, which can move the gradients at and beside Ta. In our tests it moved some heavy elements' by next to nothing, and Bi's in Bi₂Se₃ by over half.", "The gradients are those of the magnetic state, whose order, uneven filling of the orbitals or slight distortion can give a site a gradient or an asymmetry that the structure's symmetry forbids. Where it makes a site's atoms differ, the largest is given. An NQR line leaves out the hyperfine field of that order, which would split it.", "The remaining notes are on the crystal's structure and ground state.", "r²SCAN+U can choose the wrong magnetic order, or give one to a crystal that really has none."], "caution": "Some of these results are doubtful; see the notes after them.", "structure": {"cell": {"a": 6.554, "b": 6.544, "c": 6.169}, "sites": [["Cr", "4k", 0, 0, 0.2503], ["Zr", "2b", 0.5, 0, 0], ["Ta", "2c", 0.5, 0, 0.5], ["O", "4g", 0.1835, 0, 0], ["O", "4h", 0.1935, 0, 0.5], ["O", "8n", 0, 0.2989, 0.2623]], "relaxed_in": "r²SCAN+U (U = 1 eV on Cr)", "starting_structure": "a calculated one from the Alexandria database"}, "values": {"sites": {"Cr": {"Vzz_1e21_V_per_m2": -3.44, "asymmetry": 0.34, "isotope": "53Cr", "quadrupole_coupling_size_MHz": 12.5, "highest_NQR_line_MHz": 6.36}, "Zr": {"Vzz_1e21_V_per_m2": 7.6, "asymmetry": 0.12, "isotope": "91Zr", "quadrupole_coupling_size_MHz": 32.3, "highest_NQR_line_MHz": 9.68}, "Ta": {"Vzz_1e21_V_per_m2": -7.66, "asymmetry": 0.3, "isotope": "181Ta", "quadrupole_coupling_size_MHz": 587, "highest_NQR_line_MHz": 125}, "O1": {"Vzz_1e21_V_per_m2": 2.72, "asymmetry": 0.15, "Vzz_axis": "along c", "isotope": "17O", "quadrupole_coupling_size_MHz": 1.68, "highest_NQR_line_MHz": 0.503}, "O2": {"Vzz_1e21_V_per_m2": -3.27, "asymmetry": 0.29, "Vzz_axis": "along b", "isotope": "17O", "quadrupole_coupling_size_MHz": 2.02, "highest_NQR_line_MHz": 0.597}, "O3": {"Vzz_1e21_V_per_m2": 4.43, "asymmetry": 0.17, "Vzz_axis": "towards a neighbouring Cr", "isotope": "17O", "quadrupole_coupling_size_MHz": 2.74, "highest_NQR_line_MHz": 0.818}}}, "ground_state": {"method": "r²SCAN+U", "program": "dft", "energy_above_hull_meV_per_atom": 71, "magnetic_order": "ferromagnetic"}, "notes_on_the_results": {"notes": ["By Löwdin's projections, O1's p orbital along the axis of Vzz holds 1.63 electrons, and the two across it 1.67 each on average; O2's p orbital along the axis of Vzz holds 1.70 electrons, and the two across it 1.64 each on average; O3's p orbital along the axis of Vzz holds 1.59 electrons, and the two across it 1.69 each on average. These counts move charge from anions to cations, so they compare only between sites with like neighbours, and to about 0.03 electron. In our tests an imbalance of under 0.2 electron followed the gradient poorly.", "At Cr, Zr and Ta, a coarser mesh of k-points may change the gradient by up to a quarter, or by 0.04 × 10²¹ V/m² where it is small.", "The remaining notes are on the crystal's structure and ground state.", "The electrons with a U may settle in several states, and this is the lowest that a search found in this cell.", "The ground state's Fermi level lies about 0.6 eV below a gap of about 1.0 eV, with 1 hole between them for every 12 atoms.", "The crystal comes out as a metal with its U, which suits insulators: a U favours moments, and an order of charges or orbitals that would open a gap can be missed."]}, "run_times": {"this_property": ["r²SCAN+U single point with electric field gradients, 2 runs (12 atoms, spin-polarised): 25 s (640 k-points) and 44 s (1,372 k-points) on 16 vCPUs (AMD EPYC).", "r²SCAN+U single point (12 atoms, 640 k-points, spin-polarised): 40 s on 16 vCPUs (AMD EPYC).", "Together these used 29 vCPU-minutes."]}}